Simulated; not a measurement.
{"title": "Selective deposition: binding and first reactions of SiPh(OMe)₃ [trimethoxy(phenyl)silane] on amorphous SiO₂ with 4.1 OH per nm²", "notation": "A star marks what is bound to the surface. Ph is phenyl and OMe is methoxo.", "series": [{"series": "Selective deposition: SiPh(OMe)₃ [trimethoxy(phenyl)silane] on each surface", "what_changes": "the surface"}, {"series": "Selective deposition: each inhibitor on amorphous SiO₂ with 4.1 OH per nm²", "what_changes": "the inhibitor"}], "method": {"slab": "The slab was cut from a glass that the learned potential PET-MAD-S 1.6 quenched from the melt, and that r²SCAN+rVV10 relaxed to zero stress. Its lower part is held, and the cut bonds there are capped with H or OH. That potential chose which silanols to condense, and annealed the top, and r²SCAN+rVV10 then chose among several forms. For this record DFT relaxed all but the 34 held atoms of the slab's 101 (Si₂₉H₁₂O₆₀), in a periodic cell of 12.05 by 12.04 Å at 91° (1.45 nm²) that is 32.5 Å high.", "dft": "Plane-wave PAW DFT, with a cutoff of 540 eV (around which the plane waves fade out), the Γ point alone, Gaussian smearing of 0.01 eV and a dipole correction. Each gas is one molecule in a box, at the same cutoff. Structures were converged on r²SCAN+rVV10's own forces, to 0.03 eV/Å unless a doubt says otherwise, by our optimiser, in which a learned potential only chooses the next point. Each energy is then a single point with a search for lower electronic states, magnetic ones included. The values in HSE06-D3(BJ), optB88-vdW, rev-vdW-DF2 and ωB97M-V are such single points on r²SCAN+rVV10's structures, and not those methods' own minima or saddles.", "search_for_poses": "Poses of the whole molecule were proposed by the learned potential PET-MAD-S 1.6.0 and another learned potential, from 240 starts and by brief heating. DFT relaxed 6 of the lowest. The bound state is the lowest that stayed whole, of those and of the reactions' own starts, and a lower one may exist.", "search_for_reactions": "The sorts of reaction were chosen by rule, from the molecule's groups and the face's sites. Each was searched with the potential PET-MAD (PET-MAD-S 1.6, learned from r²SCAN without spin), with D3(BJ) added, from many docked starts at a few sites of each kind and from the lowest poses, by climbing from half-made bonds and by driving them. A second search with a learned potential proposed further paths. DFT followed the likeliest paths of the likeliest sorts, going by their tops and by how firmly their products are held. A product is its own path's, and a lower one may lie at another site. A saddle has a negative curvature in DFT, and was followed down on both sides. No barrier was searched for between the gas, the bound state and a path's own start. A lower path, or another reaction altogether, may exist.", "warnings": "The optimiser's points go through the program's interface for dynamics, which can warn of a trajectory's energy whenever the search jumps to an unrelated structure. A real change of electronic state at a given structure shows against its single point, and is then listed as a doubt.", "states": "All of these are r²SCAN+rVV10's, unless a key names another method. An atom's number is its place in the cell, and a bonded neighbour is any atom within about 1.3 times the sum of the covalent radii, which at a saddle can be a mere contact. Energies count from the surface before the step, with any arriving gas far away. An imaginary wavenumber is from DFT's curvature along a direction that the optimiser's model gave, so its size is a lower limit. A slab's gap and edges are those of the whole thin slab at its k-points, surface states and underside included, so they aren't the material's own. Where a molecule has no bound empty level, its LUMO is a state of its box. The dipole is the whole cell's, and is positive where its positive end is on top. Lists of vibrations hold the other atoms still, and so can give a smaller imaginary one. Positions are those of the molecule and the atoms that hold it, with the vacuum along +z."}, "known_errors": ["This method's transition states missed our check against measurements: r²SCAN+rVV10 put 18 of 19, mostly of small molecules on silicon and metals, lower against the gas than experiments do, and was off by 0.38 eV on average (76% of their mean size, or 3.7 decades in a rate at 250 °C), and rev-vdW-DF2 by 0.30 eV (59%). A second check judged r²SCAN+rVV10's mean errors by pass marks that we fixed beforehand. Its measurements are mostly of small molecules, and its desorptions mostly of weakly bound ones, near 200 K. The 55 free-energy barriers to desorption from metals were 22% off, mostly too high, which passes, but is no better than guessing one value for all (rev-vdW-DF2 was 30% off, mostly too low, and misses). Without Au and Ag r²SCAN+rVV10's error is 32%, which would miss. The 31 on bare oxides and graphite were 18% off, which passes (rev-vdW-DF2 was 29% off, and misses). The 20 prefactors of desorption were 1.5 decades off, mostly too high, which only just passes, but is no better than guessing one value for all. The 16 free-energy barriers to a first reaction on metals were 26% off, mostly too low, which misses (rev-vdW-DF2 was 26% off, mostly too low, and misses). The 14 free-energy barriers to a layer's decomposition on metals were 51% off, mostly too high, which misses, and is no better than guessing one value for all (rev-vdW-DF2 was 50% off, and misses). The worst was four times too high, in a perfect layer that left its fragments no free site, and 3 more layers gave no value. The 10 chances that a precursor reacts at a collision were 4.2 decades off, too high in 8, which misses, and is no better than guessing one value for all (rev-vdW-DF2 was 4.0 decades off, too high in 8, and misses). About half of those references are our estimates from the dose that saturates a face, whereas the calculation is for its best site. The 12 chances that H₂ or CH₄ reacts at a collision with a metal were 1.6 decades off, too high in 12, which passes (rev-vdW-DF2 was 1.0 decades off, too high in 10, and passes). The 43 full layers' densities were 27% off, which misses. On metals the outcome was right for 42 of 43 molecules that react on heating, and 18 of 27 that leave whole, which misses. Another 5 of its slowest cases hadn't ended. No rate was checked for a precursor of Mo, Ru or Hf, on a native oxide, or for any precursor on a layer.", "In r²SCAN+rVV10, 39 bound states moved by 0.02 eV on average (1% of the binding), and by 0.2 eV at most. The tops of 34 fastest reactions moved by 0.11 eV (11% of the barrier): four were lower by 0.1 to 0.5 eV, and three were higher, the worst by 0.8 and 1.2 eV. Once a slower reaction's top fell by 0.5 eV, which made it the fastest. Both searches share their potentials and their rules for sites, so they can miss the same path.", "Outside the rates, energies are electronic ones, extrapolated to no smearing, with no zero-point, thermal or entropy terms and no spin–orbit coupling. They hold for this slab and coverage, and the slab's size wasn't varied for this case.", "The face is one ideal slab, without steps, defects or impurities other than any that its description names, and it carries one such molecule in each cell.", "These are calculated steps on ideal slabs, and no forecast of whether or where a film grows, even where the methods agree. A rule that we built on such steps called 22 of 50 published cases of selective deposition rightly (44%), where always saying “no selectivity” gets 25.", "The SiO₂ slab isn't in its lowest form. The values here count from the slab as it was prepared, unless they say otherwise."], "doubts": ["This is one patch of 1.5 nm² of one glass, whose sites differ from each other and from other patches'. It has strained small rings, and hollows about 5 Å deep."], "binding": {"value": {"quantity": "adsorption energy, which is negative where it binds. With its sign turned it's the barrier to desorption, if none lies in the way of adsorption", "eV": {"r²SCAN+rVV10": -1.46, "HSE06-D3(BJ)": -1.63, "optB88-vdW": -1.76, "rev-vdW-DF2": -1.38, "ωB97M-V": -1.53}, "agreement": "The slab's 5 methods with dispersion agree on the sign, and span 0.38 eV, or 26% of r²SCAN+rVV10's value."}, "relaxed_poses_above_the_lowest_in_r²SCAN+rVV10_eV": "0.00, 0.08, 0.15, 0.16, 0.41, 0.43. These are the relaxations' own energies, before any search for a lower magnetic state.", "held_by": "2 hydrogen bonds between its O and the face's H", "shortest_distances_Å": {"its O to the face's H": 1.67}, "states": {"the surface alone": {"bonded_neighbours_Å": {"H93": "O92 0.96", "H101": "O100 0.96"}, "bader_charges_e": {"H93": 0.61, "H101": 0.62}, "gap_eV": {"r²SCAN+rVV10": 6.22, "HSE06-D3(BJ)": 7.34}, "band_edges_from_the_vacuum_eV": {"r²SCAN+rVV10": {"highest_filled": -8.15, "lowest_empty": -1.93}, "HSE06-D3(BJ)": {"highest_filled": -9.09, "lowest_empty": -1.75}}, "dipole_e_Å": -0.49}, "the free molecule": {"bonded_neighbours_Å": {"Si102": "O120 1.63, O125 1.63, O115 1.64, C108 1.85", "O120": "C119 1.42, Si102 1.63", "O125": "C124 1.42, Si102 1.63"}, "bader_charges_e": {"Si102": 3.23, "O120": -1.42, "O125": -1.41}, "homo_lumo_gap_eV": {"r²SCAN+rVV10": 5.14, "HSE06-D3(BJ)": 5.9}}, "the bound molecule": {"bonded_neighbours_Å": {"H93": "O92 0.98", "H101": "O100 0.99", "Si102": "O115 1.63, O120 1.64, O125 1.65, C108 1.83", "O120": "C119 1.44, Si102 1.64", "O125": "C124 1.43, Si102 1.65"}, "bader_charges_e": {"H93": 0.66, "H101": 0.67, "Si102": 3.23, "O120": -1.41, "O125": -1.41, "sum over the atoms from the gas": 0.09}, "gap_eV": {"r²SCAN+rVV10": 4.93, "HSE06-D3(BJ)": 5.57}, "dipole_e_Å": -0.19}}, "vibrations": {"method": "r²SCAN+rVV10, harmonic, with imaginary wavenumbers written as negative", "moving_atoms": "C9H16O3Si", "zero_point_energy_less_the_reactants_eV": 0.07, "wavenumbers_per_cm": [3301, 3205, 3184, 3180, 3176, 3159, 3134, 3126, 3123, 3115, 3102, 3093, 3081, 3027, 3015, 3005, 1629, 1604, 1515, 1507, 1504, 1502, 1498, 1497, 1487, 1486, 1475, 1474, 1456, 1365, 1327, 1212, 1210, 1207, 1203, 1182, 1179, 1179, 1176, 1156, 1106, 1098, 1075, 1069, 1053, 1023, 1019, 1011, 995, 946, 920, 873, 832, 808, 768, 757, 747, 723, 709, 667, 631, 493, 489, 420, 401, 349, 300, 274, 269, 208, 193, 169, 156, 134, 121, 111, 93, 90, 81, 78, 74, 57, 50, 42, 32, 24, -34]}, "positions_Å": "O92 11.05 0.91 15.90; H93 12.01 1.09 16.02; O100 11.06 5.33 15.87; H101 11.76 4.79 16.30; Si102 13.93 2.94 17.20; C103 15.46 5.18 16.45; C104 16.36 5.87 15.65; C105 16.81 5.30 14.47; C106 16.38 4.04 14.09; C107 15.51 3.33 14.90; C108 15.03 3.89 16.08; H109 15.10 5.63 17.37; H110 16.71 6.86 15.94; H111 17.50 5.85 13.84; H112 16.73 3.60 13.16; H113 15.18 2.34 14.60; C114 15.95 2.67 18.98; O115 14.55 2.76 18.69; H116 16.53 2.37 18.10; H117 16.32 3.63 19.32; H118 16.08 1.93 19.76; C119 11.49 3.29 18.29; O120 12.49 3.71 17.35; H121 10.79 4.12 18.41; H122 11.95 3.07 19.26; H123 10.96 2.42 17.91; C124 14.44 0.33 16.78; O125 13.58 1.46 16.56; H126 15.39 0.45 16.26; H127 14.62 0.20 17.85; H128 13.93 -0.56 16.40"}, "reactions": [{"sort": "exchange of its OMe with the face's O–H", "equation": "O–H* + SiPh(OMe)₃ → O–SiPh(OMe)₂* + MeOH", "reacting_bonds": {"where_the_path's_search_began": "at an OH bonded to one Si, with that group's own hydrogen", "bonds_to_form": ["H101–O120", "Si102–O100"], "bonds_to_break": ["O100–H101", "Si102–O120"]}, "outcome": "One saddle was found on the path.", "values": [{"quantity": "barrier, from the bound molecule to the highest saddle", "eV": {"r²SCAN+rVV10": 1.35, "HSE06-D3(BJ)": 1.48, "optB88-vdW": 1.36, "rev-vdW-DF2": 1.34, "ωB97M-V": 1.41}, "agreement": "The slab's 5 methods with dispersion span 0.14 eV, or 10% of r²SCAN+rVV10's value."}, {"quantity": "energy of the highest saddle, from the reactants apart", "eV": {"r²SCAN+rVV10": -0.11, "HSE06-D3(BJ)": -0.14, "optB88-vdW": -0.4, "rev-vdW-DF2": -0.04, "ωB97M-V": -0.11}, "agreement": "The slab's 5 methods with dispersion agree on the sign, and span 0.36 eV, or 327% of r²SCAN+rVV10's value."}, {"quantity": "reaction energy with all the products on the surface, from the reactants apart", "eV": {"r²SCAN+rVV10": -1.46, "HSE06-D3(BJ)": -1.6, "optB88-vdW": -1.71, "rev-vdW-DF2": -1.3, "ωB97M-V": -1.53}, "agreement": "The slab's 5 methods with dispersion agree on the sign, and span 0.41 eV, or 28% of r²SCAN+rVV10's value."}, {"quantity": "reaction energy with the by-product in the gas, from the reactants apart", "eV": {"r²SCAN+rVV10": -0.95, "HSE06-D3(BJ)": -1.11, "optB88-vdW": -1.18, "rev-vdW-DF2": -0.85, "ωB97M-V": -1.04}, "agreement": "The slab's 5 methods with dispersion agree on the sign, and span 0.33 eV, or 35% of r²SCAN+rVV10's value."}, {"quantity": "desorption energy of the by-product, which includes the surface's relaxation afterwards, with no barrier searched for", "eV": {"r²SCAN+rVV10": 0.52, "HSE06-D3(BJ)": 0.49, "optB88-vdW": 0.54, "rev-vdW-DF2": 0.46, "ωB97M-V": 0.49}, "agreement": "The slab's 5 methods with dispersion agree on the sign, and span 0.08 eV, or 15% of r²SCAN+rVV10's value."}], "states": [{"state": "the path's start", "is": "a minimum", "energy_eV": -1.24, "lengths_Å": {"H101–O120": 1.78, "Si102–O100": 3.26, "O100–H101": 0.97, "Si102–O120": 1.64}, "bonded_neighbours_Å": {"O100": "H101 0.97, Si79 1.60", "H101": "O100 0.97", "Si102": "O115 1.63, O120 1.64, O125 1.65, C108 1.85", "O120": "C119 1.44, Si102 1.64"}, "bader_charges_e": {"O100": -1.5, "H101": 0.65, "Si102": 3.23, "O120": -1.41, "sum over the atoms from the gas": 0.1}, "gap_eV": {"r²SCAN+rVV10": 5.01, "HSE06-D3(BJ)": 5.77}, "dipole_e_Å": -0.15}, {"state": "the saddle", "is": "a saddle", "energy_eV": -0.11, "lengths_Å": {"H101–O120": 1.09, "Si102–O100": 2.07, "O100–H101": 1.34, "Si102–O120": 1.77}, "angles_deg": {"O100–H101–O120": 130, "Si102–O120–H101": 89, "H101–O100–Si102": 71, "O120–Si102–O100": 70}, "imaginary_wavenumber_per_cm": 511, "bonded_neighbours_Å": {"O100": "Si79 1.60, Si102 2.07", "H101": "O120 1.09", "Si102": "O125 1.66, O115 1.67, O120 1.77, O100 2.07, C108 1.86", "O120": "H101 1.09, C119 1.45, Si102 1.77"}, "bader_charges_e": {"O100": -1.57, "H101": 0.65, "Si102": 3.22, "O120": -1.34}, "gap_eV": {"r²SCAN+rVV10": 5.13, "HSE06-D3(BJ)": 5.94}, "dipole_e_Å": -0.03}, {"state": "the path's end", "is": "a minimum", "energy_eV": -1.46, "lengths_Å": {"H101–O120": 0.97, "Si102–O100": 1.62, "O100–H101": 3.96, "Si102–O120": 3.84}, "bonded_neighbours_Å": {"O100": "Si79 1.60, Si102 1.62", "H101": "O120 0.97", "Si102": "O100 1.62, O125 1.62, O115 1.63, C108 1.85", "O120": "H101 0.97, C119 1.42"}, "bader_charges_e": {"O100": -1.68, "H101": 0.61, "Si102": 3.25, "O120": -1.18}, "gap_eV": {"r²SCAN+rVV10": 4.91, "HSE06-D3(BJ)": 5.8}, "dipole_e_Å": -0.05}, {"state": "the surface after the step", "is": "a minimum", "lengths_Å": {"Si102–O100": 1.62}, "bonded_neighbours_Å": {"O100": "Si79 1.61, Si102 1.62", "Si102": "O100 1.62, O115 1.62, O125 1.64, C108 1.85"}, "bader_charges_e": {"O100": -1.68, "Si102": 3.25}, "gap_eV": {"r²SCAN+rVV10": 4.98, "HSE06-D3(BJ)": 5.75}, "band_edges_from_the_vacuum_eV": {"r²SCAN+rVV10": {"highest_filled": -7.06, "lowest_empty": -2.08}, "HSE06-D3(BJ)": {"highest_filled": -7.47, "lowest_empty": -1.71}}, "dipole_e_Å": -0.3}, {"state": "the leaving gas", "is": "a molecule of CH₄O", "lengths_Å": {"H101–O120": 0.96}, "bonded_neighbours_Å": {"H101": "O120 0.96", "O120": "H101 0.96, C119 1.42"}, "bader_charges_e": {"H101": 0.56, "O120": -1.11}, "homo_lumo_gap_eV": {"r²SCAN+rVV10": 6.42, "HSE06-D3(BJ)": 7.07}}], "vibrations_at_its_top": {"method": "r²SCAN+rVV10, harmonic, with imaginary wavenumbers written as negative", "moving_atoms": "C9H16O4Si", "zero_point_energy_less_the_reactants_eV": 0.03, "wavenumbers_per_cm": [3326, 3179, 3174, 3168, 3156, 3148, 3143, 3139, 3120, 3105, 3087, 3057, 3050, 3021, 2992, 2200, 1624, 1598, 1515, 1507, 1501, 1498, 1496, 1490, 1488, 1478, 1467, 1461, 1455, 1362, 1323, 1216, 1214, 1205, 1200, 1191, 1180, 1177, 1170, 1146, 1105, 1098, 1092, 1089, 1057, 1048, 1021, 1013, 998, 995, 938, 877, 866, 819, 780, 770, 738, 732, 683, 652, 630, 595, 520, 471, 431, 401, 375, 322, 305, 271, 261, 250, 210, 197, 195, 172, 153, 146, 140, 125, 115, 103, 99, 98, 89, 67, 49, 47, 33, -481]}, "positions_Å": {"the saddle": "Si79 11.51 6.10 14.92; O100 12.16 4.89 15.74; H101 11.71 4.53 16.95; Si102 13.66 3.90 16.76; C103 15.01 6.41 16.88; C104 15.96 7.34 16.47; C105 16.77 7.07 15.37; C106 16.63 5.87 14.68; C107 15.68 4.94 15.10; C108 14.85 5.20 16.19; H109 14.39 6.64 17.73; H110 16.07 8.28 17.00; H111 17.49 7.82 15.04; H112 17.24 5.66 13.81; H113 15.58 4.01 14.54; C114 15.92 3.11 18.10; O115 14.51 3.21 18.02; H116 16.38 2.75 17.17; H117 16.37 4.08 18.34; H118 16.17 2.41 18.89; C119 11.71 3.12 18.70; O120 12.26 4.12 17.81; H121 10.87 3.57 19.22; H122 12.50 2.84 19.39; H123 11.39 2.25 18.12; C124 14.26 1.48 15.70; O125 13.39 2.63 15.73; H126 15.15 1.69 15.12; H127 14.54 1.17 16.71; H128 13.71 0.67 15.22", "the surface after the step": "Si79 11.47 6.15 14.87; O100 12.14 4.91 15.64; Si102 13.36 4.19 16.40; C103 15.09 6.35 16.81; C104 16.05 7.27 16.43; C105 16.85 7.02 15.32; C106 16.71 5.82 14.62; C107 15.76 4.89 15.01; C108 14.91 5.15 16.09; H109 14.44 6.57 17.65; H110 16.17 8.20 16.98; H111 17.57 7.76 15.00; H112 17.34 5.62 13.75; H113 15.65 3.98 14.44; C114 13.74 3.51 18.97; O115 12.98 4.19 17.98; H116 14.81 3.72 18.86; H117 13.42 3.87 19.95; H118 13.57 2.44 18.92; C124 14.56 1.80 15.94; O125 13.43 2.67 15.77; H126 15.01 1.61 14.97; H127 15.32 2.23 16.60; H128 14.21 0.86 16.37"}}], "rates": {"about": "Rates are by transition-state theory, from each named method's energies on r²SCAN+rVV10's structures, with a value for each temperature. The spread is the range of the methods' logarithms. rev-vdW-DF2 and optB88-vdW are close kin, so their agreement shows little. Gases are ideal, with their translation, rigid rotation, symmetry number and spin. Calculated vibrations are r²SCAN+rVV10's harmonic ones, of the whole molecule and of the surface's light atoms that it engages. A small imaginary one counts as real, and any under 50 cm⁻¹ is raised to that. Every site is taken to cover 0.2 nm², to match the calculated one, to ignore its neighbours and to trap each molecule that strikes it while it's empty. Desorption follows from that by detailed balance. “At once” marks a constant over kT/h, about 10¹³ s⁻¹, where this theory fails and no spread is given. A reaction's rate is how fast an unreacted site is converted for good, if that were its only reaction. A product can fall back until its by-product leaves, or until a further step uses it up, which is assumed to take a second. Only the time that a site spends unreacted is counted, so a rate can exceed that step's. The rate includes the wait for a molecule, so it can't exceed the collisions, and methods that all reach that limit may still differ on the barrier. Tunnelling, other conformers and a weakly bound molecule's free gliding are left out, so the spread isn't the whole error. These are single steps on an ideal face, and not rates of growth.", "celsius": [150, 250, 350, 450], "gas_pressure_Pa": 10, "log10_collisions_with_a_site_per_second": [4.3, 4.2, 4.2, 4.1], "the_whole_molecule": {"vibrations": "calculated", "entropy_of_adsorption_J_per_mol_K_at_250_C_and_1_bar": -231, "desorption": {"log10_prefactor_per_second_at_250_C": 20.0, "arrhenius_activation_energy_eV_at_250_C": {"r²SCAN+rVV10": 1.35, "rev-vdW-DF2": 1.27, "optB88-vdW": 1.66, "HSE06-D3(BJ)": 1.52, "ωB97M-V": 1.42}, "log10_rate_constant_per_second": {"r²SCAN+rVV10": [3.9, 7.0, 9.1, 10.6], "rev-vdW-DF2": [4.9, 7.8, 9.7, 11.1], "optB88-vdW": [0.3, 4.1, 6.6, 8.4], "HSE06-D3(BJ)": [1.9, 5.4, 7.7, 9.4], "ωB97M-V": [3.1, 6.3, 8.5, 10.1], "spread": [4.6, 3.7, 3.1, 2.7]}}, "log10_share_of_sites_taken_if_it_did_not_react": {"r²SCAN+rVV10": [-0.2, -2.8, -4.9, -6.4], "rev-vdW-DF2": [-0.7, -3.6, -5.6, -7.0], "optB88-vdW": [0.0, -0.2, -2.4, -4.3], "HSE06-D3(BJ)": [0.0, -1.2, -3.5, -5.3], "ωB97M-V": [0.0, -2.1, -4.3, -5.9], "spread": [0.7, 3.4, 3.2, 2.7]}}, "reactions": [{"equation": "O–H* + SiPh(OMe)₃ → O–SiPh(OMe)₂* + MeOH", "vibrations": "calculated", "over_its_transition_state_from_the_bound_molecule": {"log10_prefactor_per_second_at_250_C": 10.8, "arrhenius_activation_energy_eV_at_250_C": {"r²SCAN+rVV10": 1.29, "rev-vdW-DF2": 1.27, "optB88-vdW": 1.3, "HSE06-D3(BJ)": 1.42, "ωB97M-V": 1.35}, "log10_rate_constant_per_second": {"r²SCAN+rVV10": [-4.5, -1.6, 0.4, 1.9], "rev-vdW-DF2": [-4.3, -1.4, 0.5, 2.0], "optB88-vdW": [-4.6, -1.7, 0.4, 1.8], "HSE06-D3(BJ)": [-6.1, -2.8, -0.6, 0.9], "ωB97M-V": [-5.2, -2.2, -0.1, 1.4], "spread": [1.8, 1.4, 1.1, 1.1]}}, "log10_reverse_rate_constant_per_second": {"r²SCAN+rVV10": [-4.7, -1.8, 0.1, 1.6], "rev-vdW-DF2": [-3.7, -1.0, 0.9, 2.2], "optB88-vdW": [-4.2, -1.4, 0.5, 1.9], "HSE06-D3(BJ)": [-5.9, -2.8, -0.7, 0.9], "ωB97M-V": [-5.4, -2.4, -0.3, 1.2], "spread": [2.2, 1.8, 1.6, 1.3]}, "desorption_of_its_by_product": {"log10_prefactor_per_second_at_250_C": 15.3, "arrhenius_activation_energy_eV_at_250_C": {"r²SCAN+rVV10": 0.41, "rev-vdW-DF2": 0.35, "optB88-vdW": 0.43, "HSE06-D3(BJ)": 0.38, "ωB97M-V": 0.38}, "log10_rate_constant_per_second": {"r²SCAN+rVV10": [10.4, 11.4, 12.0, 12.4], "rev-vdW-DF2": [11.1, 12.0, 12.5, 12.8], "optB88-vdW": [10.2, 11.2, 11.9, 12.3], "HSE06-D3(BJ)": [10.7, 11.6, 12.2, 12.6], "ωB97M-V": [10.8, 11.7, 12.2, 12.6], "spread": [0.9, 0.8, 0.6, 0.5]}}, "log10_chance_that_a_colliding_molecule_reacts_before_it_leaves": {"r²SCAN+rVV10": [-8.4, -8.6, -8.7, -8.7], "rev-vdW-DF2": [-9.2, -9.2, -9.2, -9.2], "optB88-vdW": [-4.9, -5.7, -6.3, -6.6], "HSE06-D3(BJ)": [-8.0, -8.2, -8.4, -8.5], "ωB97M-V": [-8.3, -8.5, -8.6, -8.7], "spread": [4.3, 3.5, 2.9, 2.6]}, "log10_rate_per_site_per_second": {"r²SCAN+rVV10": [-4.6, -4.3, -4.5, -4.6], "rev-vdW-DF2": [-5.1, -5.0, -5.0, -5.0], "optB88-vdW": [-4.6, -1.9, -2.1, -2.5], "HSE06-D3(BJ)": [-6.1, -4.0, -4.2, -4.3], "ωB97M-V": [-5.3, -4.3, -4.4, -4.5], "spread": [1.5, 3.1, 2.9, 2.5]}}]}, "run_times": ["placing of the adsorbate's starts, by geometry alone: 8 s on 4 vCPUs (Intel Xeon).", "relaxations with a learned potential, and not DFT, 2 runs (128 atoms): 3 to 58 s each on one shared H100.", "anneals by molecular dynamics, and relaxations with a learned potential, and not DFT, 2 runs (122 to 128 atoms): 36 to 71 s each on one shared H100.", "search for poses with the learned potential PET-MAD-S 1.6.0 and D3 (128 atoms): 1,662 s on 16 vCPUs (AMD EPYC).", "r²SCAN+rVV10 relaxation, with the learned potential PET-MAD choosing the steps, 11 runs (101 to 128 atoms): 36 to 219 s each on 16 vCPUs (AMD EPYC, Intel Xeon).", "r²SCAN+rVV10 single point, with a search for lower electronic states, 9 runs (101 to 128 atoms): 46 to 297 s each on 16 vCPUs (AMD EPYC, Intel Xeon).", "r²SCAN+rVV10 relaxation of a molecule in the DFT code, with the learned potential PET-MAD choosing the steps (27 atoms): 62 s on 16 vCPUs (AMD EPYC).", "r²SCAN+rVV10 single point of a molecule in the DFT code, with a search for lower electronic states (27 atoms): 47 s on 16 vCPUs (AMD EPYC).", "search for the step's paths with the learned potential PET-MAD and D3(BJ) (128 atoms): 3,053 s on 32 vCPUs (Intel Xeon).", "first guesses at the step's saddles with the learned potential PET-MAD and D3(BJ) (128 atoms): 380 s on 16 vCPUs (Intel Xeon).", "searches for saddles and their ends with a learned potential, and not DFT, 3 runs (128 atoms): 57 to 311 s each on one shared H100.", "turning groups about their bonds, with no energies: 2 s on 4 vCPUs (Intel Xeon).", "checks of the proposed structures with the learned potential PET-MAD and D3(BJ) (128 atoms): 368 s on 8 vCPUs (AMD EPYC).", "r²SCAN+rVV10 search for saddles and their ends in the DFT code, with the learned potential PET-MAD choosing the steps (128 atoms): 1,031 s on 32 vCPUs (AMD EPYC).", "r²SCAN+rVV10 relaxation of a molecule in the DFT code, with the learned potential PET-MAD choosing the steps (6 atoms): 26 s on 8 vCPUs (AMD EPYC).", "r²SCAN+rVV10 single point of a molecule in the DFT code, with a search for lower electronic states (6 atoms): 35 s on 8 vCPUs (Intel Xeon).", "rev-vdW-DF2 single point of a molecule in the DFT code, with a search for lower electronic states (27 atoms): 28 s on 16 vCPUs (AMD EPYC).", "optB88-vdW single point of a molecule in the DFT code, with a search for lower electronic states (27 atoms): 27 s on 16 vCPUs (AMD EPYC).", "HSE06-D3(BJ) single point of a molecule in the DFT code, with a search for lower electronic states (27 atoms): 110 s on 16 vCPUs (Intel Xeon).", "ωB97M-V single point of a molecule in the DFT code, with a search for lower electronic states (27 atoms): 29 s on one H100.", "rev-vdW-DF2 single point of a molecule in the DFT code, with a search for lower electronic states (6 atoms): 36 s on 8 vCPUs (Intel Xeon).", "optB88-vdW single point of a molecule in the DFT code, with a search for lower electronic states (6 atoms): 33 s on 8 vCPUs (Intel Xeon).", "HSE06-D3(BJ) single point of a molecule in the DFT code, with a search for lower electronic states (6 atoms): 39 s on 8 vCPUs (Intel Xeon).", "ωB97M-V single point of a molecule in the DFT code, with a search for lower electronic states (6 atoms): 97 s on 8 vCPUs (Intel Xeon).", "rev-vdW-DF2 single point, with a search for lower electronic states, 2 runs (101 to 128 atoms): 30 to 88 s each on 16 vCPUs (AMD EPYC, Intel Xeon).", "optB88-vdW single point, with a search for lower electronic states, 2 runs (101 to 128 atoms): 29 to 90 s each on 16 vCPUs (AMD EPYC, Intel Xeon).", "HSE06-D3(BJ) single point, with a search for lower electronic states (101 atoms): 13 s on one H200.", "ωB97M-V single point, with a search for lower electronic states (101 atoms): 31 s on one H200.", "rev-vdW-DF2 single points on 4 structures in the DFT code, with a search for lower electronic states (128 atoms): 152 s on 16 vCPUs (AMD EPYC).", "optB88-vdW single points on 4 structures in the DFT code, with a search for lower electronic states (128 atoms): 191 s on 16 vCPUs (AMD EPYC).", "HSE06-D3(BJ) single points on 4 structures in the DFT code, with a search for lower electronic states (128 atoms): 2,263 s on 16 vCPUs (Intel Xeon).", "ωB97M-V single points on 4 structures in the DFT code, with a search for lower electronic states (128 atoms): 166 s on one H100.", "r²SCAN+rVV10 force constants by finite differences in the DFT code, 19 runs (27 to 128 atoms): 98 to 1,821 s each on 16 vCPUs (AMD EPYC, Intel Xeon).", "HSE06-D3(BJ) single point, with a search for lower electronic states (128 atoms): 290 s on 16 vCPUs (AMD EPYC).", "ωB97M-V single point, with a search for lower electronic states (128 atoms): 1,435 s on 16 vCPUs (Intel Xeon).", "r²SCAN+rVV10 force constants by finite differences in the DFT code (6 atoms): 339 s on 8 vCPUs (Intel Xeon)."]}